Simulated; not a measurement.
{"formula": "CaLa2Mn3O9", "space_group": "P-3c1", "property": "band gap", "method": {"name": "HSE06, without phonons or spin–orbit coupling", "program": "dft", "known_error": "In our tests HSE06 and r²SCAN disagreed on which magnets are half-metals, as on Co₂MnSi and Co₂FeSi, and we have no test of one spin's gap against measurement."}, "notes": ["HSE06 exaggerates a metal's splitting of the spins, and can make a half-metal of one that really has no such gap, or no moments.", "The calculation keeps the crystal's symmetry, so it could miss a gap that needs orbitals or charges to order, or atoms to pair.", "The remaining notes are on the crystal's structure and ground state.", "r²SCAN+U can choose the wrong magnetic order, or give one to a crystal that really has none."], "caution": "The crystal's structure or ground state is in some doubt; see the notes after the results.", "structure": {"cell": {"a": 5.487, "c": 13.246}, "sites": [["Ca", "2a", 0, 0, 0.25], ["La", "4d", "1/3", "2/3", 0.0863], ["Mn", "2b", 0, 0, 0], ["Mn", "4d", "1/3", "2/3", 0.3322], ["O", "6f", 0.4343, 0, 0.25], ["O", "12g", 0.1143, 0.3377, 0.9177]], "relaxed_in": "r²SCAN+U (U = 1.7 eV on Mn)", "starting_structure": "a calculated one from the Alexandria database"}, "values": {"band_gap_eV": 0.0, "gap_of_one_spin_eV": 4.76, "sizes_of_the_largest_moments_within_atomic_spheres_μB": {"Mn": 3.33}}, "ground_state": {"method": "r²SCAN+U", "program": "dft", "energy_above_hull_meV_per_atom": 0, "band_gap_eV": 0.0, "magnetic_order": "ferromagnetic", "kind_of_order_is_decided_in_this_method": false}, "notes_on_the_results": {"notes": ["It is a half-metal in HSE06: the minority spin has a gap of 4.76 eV, with the Fermi level about 2.6 eV above the gap's lower edge.", "In r²SCAN+U it is a half-metal too.", "The remaining notes are on the crystal's structure and ground state.", "The Mn ions lie on a symmetry axis and, by a rough count from the net moment, may have their d level partly filled, and no run started from a Jahn–Teller distortion that alternates from ion to ion. So r²SCAN+U could have missed a gap that needs such a distortion, or an order of the orbitals or charges.", "The ground state's Fermi level lies about 1.3 eV above a gap of about 0.3 eV, with 4 electrons between them for every 30 atoms.", "The crystal comes out as a metal with its U, which suits insulators: a U favours moments, and an order of charges or orbitals that would open a gap can be missed."]}, "run_times": {"this_property": ["HSE06 single point with band energies, 2 runs (30 atoms, 50 k-points, bands at 11 k-points, spin-polarised): 1.7 to 2.1 min each on 32 vCPUs (AMD EPYC).", "PBEsol+U single point, 6 runs (30 atoms, 9 k-points, spin-polarised): 8 to 25 s each on 4 vCPUs (AMD EPYC), summing to 2.0 min.", "PBEsol+U search for the lowest filling of the orbitals (30 atoms, 9 k-points, spin-polarised, light settings): 4.0 min on 4 vCPUs (AMD EPYC).", "Together these used 2.4 vCPU-hours."]}}